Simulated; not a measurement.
{"formula": "HfSnS3", "space_group": "Pnma", "property": "self-trapping of a carrier as a small polaron", "of": {"carrier": "hole"}, "method": {"name": "r²SCAN+rVV10 supercell at one k-point, searched from several distortions in PBEsol, with the carrier's self-interaction avoided by taking its energy from an orbital of the distorted, neutral cell and its forces from a run with a twentieth of it", "program": "VASP 6.6.1, with our DFT code for the permittivities", "known_error": "In 34 cases in oxides and halides, of which only three were free holes, it agreed with measurement on whether a carrier traps itself."}, "notes": ["A starting distortion around a single atom was calculated for S and Sn, and for no other element.", "Only a few of the crystal's bonds and sites were distorted, so a trap elsewhere isn't ruled out.", "The values leave out spin–orbit coupling.", "The remaining notes are on the crystal's structure and ground state.", "The gap in r²SCAN+rVV10 is typically 20 to 30% too narrow, by our tests."], "values": {"trapping_energy_eV": 0.0}, "structure": {"cell": {"a": 9.232, "b": 3.694, "c": 13.888}, "sites": [["Hf", "4c", 0.1604, 0.25, 0.0498], ["Sn", "4c", 0.0439, 0.25, 0.6712], ["S", "4c", 0.0142, 0.25, 0.8933], ["S", "4c", 0.1723, 0.25, 0.4942], ["S", "4c", 0.2691, 0.25, 0.2158]], "relaxed_in": "r²SCAN+rVV10", "starting_structure": "a measured one from the Crystallography Open Database"}, "ground_state": {"method": "r²SCAN+rVV10", "program": "our DFT code", "energy_above_hull_meV_per_atom": 0, "magnetic_order": "none"}, "notes_on_the_results": {"notes": ["The supercell has 60 atoms, and its images lie 9.9 Å apart. In that cell, at one mean-value k-point, away from Γ, VASP relaxed six starting distortions with PBEsol, in which none bound the hole, and then the likeliest of them with r²SCAN+rVV10. In r²SCAN+rVV10, at that k-point, the undistorted cell's highest filled orbital is 60% on S, 31% on Sn and 9% on Hf, counting only what lies within spheres about the atoms.", "No self-trapped hole was found. From the likeliest starting structure it spread too far to count as localised in both functionals, even when the forces that it exerts on the atoms were artificially increased. So the trapping energy is given as 0. A large polaron, wider than the cell, isn't ruled out."]}, "run_times": {"this_property": ["Our DFT code, r²SCAN single point, 2 runs (20 atoms): 7 s (20 k-points) and 30 s (84 k-points) on 4 vCPUs (AMD EPYC).", "Our DFT code, r²SCAN single point with band energies, 2 runs (20 atoms, 20 k-points): 11 s (bands at 20 k-points) and 14 s (bands at 92 k-points) on 16 vCPUs (AMD EPYC).", "Our DFT code, r²SCAN DFPT Γ-point phonons, permittivity and Born charges with their ground state (20 atoms, 60 k-points, further k-points of its own for the field's response): 3.5 min on 16 vCPUs (AMD EPYC).", "pydefect, finite-size charge corrections: 4 s on 4 vCPUs (Intel Xeon)."]}}